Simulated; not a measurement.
{"formula": "Ca2Rh2Zn3", "space_group": "C2/m", "property": "electric field gradients and quadrupole couplings", "method": {"name": "r²SCAN", "program": "dft", "known_error": "In our tests on 74 crystals, 83 quadrupole couplings of various elements lay typically 10% from the measured ones, and within 25% four times in five, though small ones can be far off."}, "notes": ["The gradients are for atoms at rest. Vzz is the tensor's principal value of largest size. A coupling is the size of eQVzz/h, for the isotope's tabulated quadrupole moment Q (Stone, IAEA, INDC(NDS)-0833, 2021). A site's number counts its element's sites in the structure's order."], "caution": "Some of these results are doubtful; see the notes after them.", "values": {"sites": {"Ca": {"Vzz_1e21_V_per_m2": -3.52, "asymmetry": 0.58, "isotope": "43Ca", "quadrupole_coupling_size_MHz": 3.47, "highest_NQR_line_MHz": 0.718}, "Rh": {"Vzz_1e21_V_per_m2": 6.74, "asymmetry": 0.65}, "Zn1": {"Vzz_1e21_V_per_m2": 8.68, "asymmetry": 0.38, "Vzz_axis": "at 90° to its shortest bond (to Rh)", "isotope": "67Zn", "quadrupole_coupling_size_MHz": 25.6, "highest_NQR_line_MHz": 7.48}, "Zn2": {"Vzz_1e21_V_per_m2": 6.33, "asymmetry": 0.41, "Vzz_axis": "along a", "isotope": "67Zn", "quadrupole_coupling_size_MHz": 18.7, "highest_NQR_line_MHz": 5.44}}}, "structure": {"cell": {"a": 10.297, "b": 4.117, "c": 7.057, "beta": 116.43}, "sites": [["Ca", "4i", 0.3619, 0, 0.2265], ["Rh", "4i", 0.3654, 0, 0.8005], ["Zn", "2a", 0, 0, 0], ["Zn", "4i", 0.1539, 0, 0.4302]], "relaxed_in": "r²SCAN", "starting_structure": "a calculated one from the Open Quantum Materials Database"}, "ground_state": {"method": "r²SCAN", "program": "dft", "energy_above_hull_meV_per_atom": 16, "magnetic_order": "none"}, "notes_on_the_results": {"notes": ["At Ca and Rh, a coarser mesh of k-points may change the gradient by up to a quarter, or by 0.04 × 10²¹ V/m² where it is small."]}, "run_times": {"this_property": ["r²SCAN single point with electric field gradients, 2 runs (7 atoms): 16 s (1,470 k-points) and 29 s (2,916 k-points) on 16 vCPUs (AMD EPYC)."]}}